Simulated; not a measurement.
{"formula": "C32H28Cl2CuN4", "space_group": "P-1", "property": "Bader charges", "method": {"name": "r²SCAN+rVV10, with Bader's analysis of the density", "program": "our DFT code", "known_error": "In our tests on over 100 crystals, our DFT code's and VASP's mean charges of an element differed by 0.01 e in the median, and by about 0.3 e at most, in perchlorates, where our DFT code's match a calculation with all the electrons."}, "notes": ["Sites are numbered by element in the order of the structure's list, and are given only where an element's atoms differ by 0.05 e or more.", "A Bader charge is not an oxidation state: in a salt it's usually smaller, and in an alloy it also counts how the atoms share the space.", "Our own script averages the atoms' charges, and gives any maximum of the density on a bond between two like atoms of a non-metal or metalloid to those atoms.", "The remaining notes are on the crystal's structure and ground state.", "r²SCAN binds monovalent Cu in halides too weakly against divalent Cu and the metal, by 0.3 to 0.5 eV for each Cu atom in our tests against measurement. So it makes the real CuCl, CuBr and CuI unstable, and halides with less Cu too stable.", "Without a U, the gap in r²SCAN+rVV10 of a compound with moments on an open d shell can be several times too narrow.", "r²SCAN+rVV10 can choose the wrong magnetic order, or give one to a crystal that really has none."], "caution": "The crystal's structure or ground state is in some doubt; see the notes after the results.", "values": {"mean_charges_e": {"N": -1.31, "H": 0.06, "Cu": 1.03, "C": 0.12, "Cl": -0.65}, "charges_of_unlike_sites_e": {"H1": 0.02, "H2": 0.06, "H3": 0.05, "H4": 0.05, "H5": 0.04, "H6": 0.05, "H7": 0.04, "H8": 0.1, "H9": 0.07, "H10": 0.07, "H11": 0.06, "H12": 0.15, "H13": 0.05, "H14": 0.1, "C1": 0.0, "C2": -0.05, "C3": -0.04, "C4": 0.45, "C5": -0.05, "C6": -0.03, "C7": -0.04, "C8": 0.31, "C9": -0.04, "C10": -0.04, "C11": -0.05, "C12": 0.41, "C13": -0.04, "C14": 1.08, "C15": 0.01, "C16": -0.04}, "mean_basin_volumes_Å3": {"N": 11.4, "H": 6.3, "Cu": 11.9, "C": 10.6, "Cl": 33.4}}, "structure": {"cell": {"a": 5.901, "b": 7.276, "c": 15.465, "alpha": 101.86, "beta": 96.67, "gamma": 93.99}, "sites": [["N", "2i", 0.1992, 0.2005, 0.0838], ["N", "2i", 0.4864, 0.4185, 0.1346], ["H", "2i", 0.016, 0.9128, 0.5755], ["H", "2i", 0.1103, 0.6557, 0.2931], ["H", "2i", 0.1478, 0.3831, 0.5288], ["H", "2i", 0.1739, 0.4804, 0.8141], ["H", "2i", 0.198, 0.8381, 0.448], ["H", "2i", 0.2573, 0.2328, 0.3427], ["H", "2i", 0.2467, 0.8799, 0.8893], ["H", "2i", 0.2466, 0.4988, 0.9295], ["H", "2i", 0.2383, 0.5705, 0.6824], ["H", "2i", 0.343, 0.3126, 0.8517], ["H", "2i", 0.4051, 0.0443, 0.6511], ["H", "2i", 0.442, 0.2684, -0.0007], ["H", "2i", 0.433, 0.1794, 0.4622], ["H", "2i", 0.5191, 0.0265, 0.8084], ["Cu", "1a", 0, 0, 0], ["C", "2i", 0.0242, 0.1879, 0.2213], ["C", "2i", 0.0676, 0.9046, 0.6442], ["C", "2i", 0.0863, 0.1779, 0.3104], ["C", "2i", 0.1889, 0.2694, 0.173], ["C", "2i", 0.1949, 0.888, 0.8205], ["C", "2i", 0.2715, 0.6455, 0.3325], ["C", "2i", 0.2859, 0.9782, 0.6863], ["C", "2i", 0.3074, 0.4599, 0.8651], ["C", "2i", 0.3099, 0.3729, 0.5677], ["C", "2i", 0.3219, 0.7488, 0.4196], ["C", "2i", 0.3495, 0.9691, 0.7747], ["C", "2i", 0.3676, 0.4093, 0.2054], ["C", "2i", 0.3599, 0.4778, 0.6546], ["C", "2i", 0.3791, 0.2923, 0.0631], ["C", "2i", 0.4296, 0.5293, 0.2947], ["C", "2i", 0.4694, 0.2601, 0.5302], ["Cl", "2i", 0.1595, 0.7777, 0.0683]], "relaxed_in": "r²SCAN+rVV10", "starting_structure": "a measured one from the Crystallography Open Database"}, "ground_state": {"method": "r²SCAN+rVV10", "program": "our DFT code", "energy_above_hull_meV_per_atom": 186, "magnetic_order": "ferromagnetic", "kind_of_order_is_decided_in_this_method": false}, "notes_on_the_results": {"notes": ["The remaining notes are on the crystal's structure and ground state.", "The magnetic order is undecided, since the lowest states are too close to rank with confidence."]}, "run_times": {"this_property": ["Our DFT code, r²SCAN+rVV10 single point with Bader charges (67 atoms, 64 k-points, spin-polarised): 88 s on 16 vCPUs (AMD EPYC)."]}}